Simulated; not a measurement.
{"formula": "Ba2Fe2AlF11", "space_group": "P3_2", "property": "magnetic ground state among collinear orders", "method": {"name": "r²SCAN+U (U = 2.5 eV on Fe)", "program": "dft", "known_error": "On oxides and halides with a U in our tests, it told rightly whether a magnet has a net moment or is an antiferromagnet in 158 of 184, missed measured ordered moments by 0.3 μB on average, and gave an order to 10 of 11 that really have none. Its competing phases and elements may have used any of our builds. Put on one zero, their energies agreed within 0.13 meV per atom in nine of ten, but about one magnetic run in fifty ended in another state."}, "notes": ["The moments are spins alone, and a site's is that within a sphere whose radius is about 0.4 of its atom's shortest bond.", "A label such as Fe1 counts that element's sites, in the structure's order.", "In our tests on five chlorides and bromides, the gap in r²SCAN with a U was up to 1.5 eV too narrow. We have tested no fluoride, whose gap may be several eV too narrow."], "caution": "Some of these results are doubtful; see the notes after them.", "values": {"magnetic_order": "ferrimagnetic", "kind_of_order_is_decided_in_this_method": false, "net_moment_μB_per_formula_unit": 2.67, "magnetisation_T": 0.14, "site_moments_μB": {"Fe1": [3.4, -3.4], "Fe2": [3.42, -3.42], "F1": [0.06, -0.06], "F2": [0.06, 0.0], "F4": [0.04, -0.04], "F5": [0.04, -0.04], "F6": [0.05, -0.05], "F10": [0.04, -0.04]}, "list_of_orders": [{"order": "spins opposed in none of the Fe1–Fe2 pairs at 3.22 Å, all at 3.32 Å, all at 5.71 Å and all of the Fe1–Fe1 pairs at 6.24 Å", "energy_meV_per_magnetic_atom": -0.8}, {"order": "the ground state's order (spins opposed in none of the Fe1–Fe2 pairs at 3.22 Å, 2/3 at 3.32 Å, 2/3 at 5.71 Å and 2/3 of the Fe1–Fe1 pairs at 6.24 Å)", "energy_meV_per_magnetic_atom": -0.5}, {"order": "spins opposed in none of the Fe1–Fe2 pairs at 3.22 Å, 2/3 at 3.32 Å, 2/3 at 5.71 Å and none of the Fe1–Fe1 pairs at 6.24 Å", "energy_meV_per_magnetic_atom": -0.5}, {"order": "parallel spins", "energy_meV_per_magnetic_atom": 0}, {"order": "spins opposed in all of the Fe1–Fe2 pairs at 3.22 Å, all at 3.32 Å, all at 5.71 Å and none of the Fe1–Fe1 pairs at 6.24 Å", "energy_meV_per_magnetic_atom": 0.3}]}, "structure": {"cell": {"a": 7.352, "c": 14.194}, "sites": [["Ba", "3a", 0.0085, 0.1377, 0], ["Ba", "3a", 0.1602, 0.5105, 0.5326], ["Fe", "3a", 0.0204, 0.6798, 0.1165], ["Fe", "3a", 0.439, 0.1385, 0.6095], ["Al", "3a", 0.4995, 0.1729, 0.1276], ["F", "3a", 0.0069, 0.7534, 0.9761], ["F", "3a", 0.0071, 0.6076, 0.2571], ["F", "3a", 0.0908, 0.421, 0.841], ["F", "3a", 0.1383, 0.0453, 0.8213], ["F", "3a", 0.1544, 0.3626, 0.3111], ["F", "3a", 0.1539, 0.5191, 0.0795], ["F", "3a", 0.296, 0.2385, 0.1409], ["F", "3a", 0.4118, 0.0711, 0.0152], ["F", "3a", 0.4131, 0.2709, 0.4639], ["F", "3a", 0.5498, 0.225, 0.7554], ["F", "3a", 0.5635, 0.2524, 0.2501]], "relaxed_in": "r²SCAN+U (U = 2.5 eV on Fe)", "starting_structure": "a calculated one from the Materials Project"}, "ground_state": {"method": "r²SCAN+U", "program": "dft", "energy_above_hull_meV_per_atom": 27}, "notes_on_the_results": {"notes": ["By their coarse meshes of k-points, the list's energies can be several meV off.", "The magnetic order is undecided, since the lowest states are too close to rank with confidence. One of them has opposed spins and no net moment, and the values are for another. Spins are parallel out to 3.22 Å, and opposed in 2/3 of the Fe1–Fe2 pairs at 3.32 Å.", "No state is clearly lower than this one, of those found from 20 collinear starts. The list's distances and energies, per Fe, are from rougher runs with fewer k-points, on the structure relaxed from parallel spins. With the full k-points, and relaxed only where that promised a gain, this state lies 0.5 meV per Fe below parallel spins. Relaxing this order promised next to no gain, so its structure is the one to which the parallel start relaxed. The gap depends on the order: in r²SCAN+U and on the same k-points, another state, with opposed spins and no net moment, has a gap that is 0.09 eV wider. In the rougher runs, an opposed order at −0.8 meV per Fe has a gap in r²SCAN+U that is 0.15 eV wider than parallel spins'. The list leaves out further states, from −0.4 up.", "The electrons with a U may settle in several states, and this is the lowest that a search found in this cell."]}}